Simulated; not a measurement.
{"formula": "Ni2SbTe2", "space_group": "P6_3/mmc", "property": "barrier to an atom's migration", "of": {"atom": "Ni", "mechanism": "vacancy", "path": "the easiest that leads in all three directions"}, "method": {"name": "r²SCAN+rVV10 in a supercell, on paths from nudged elastic bands in the learned potential PET-MAD", "program": "The DFT code, with UPET 0.3.1 and ASE 3.30 for the paths", "known_error": ""}, "notes": ["The barrier is the least energy, above the lowest form of one isolated vacancy, at which the hops that were found join into one network in three directions. The energy to make the vacancy, its binding to other defects, and zero-point motion are left out.", "The supercell has 90 atoms and repeats every 11.7 Å, with the crystal's lattice held. The vacancy is neutral, since the crystal is a metal.", "The potential's own figures and the size corrections come from structures that the learned potential PET-MAD relaxed and DFT didn't. The potential was trained on r²SCAN.", "Each energy has its own size correction, for the strain between the defect and its periodic copies, which the potential finds in a cell of 270 atoms.", "The search follows a limited number of forms and hops, and can miss a lower path.", "Fixed settings of the search for hops, unless a run says otherwise: BFGS relaxes the defect's forms to 0.015 eV/Å or for 150 steps, whichever comes first. Each hop is first relaxed halfway along, in up to 5 of the roomiest ways past the atoms in between. Only hops that may bear on a barrier, and a few more, get a band, by one of those ways. Another way gets one only if its middle lies below that band's top, so a lower way can be missed. A band starts with 5 to 9 images between its ends, and has springs of 1 eV/Å² and the improved tangent. FIRE moves it to 0.3 eV/Å or for 25 steps, and then, with its top image climbing and looser limits for the others, to 0.04 eV/Å or for 80 steps. A band that passes a resting place is split there. A top image that hasn't settled is then moved on its own, by BFGS. A hop is given up if its ends relax to other places, if over 0.12 eV/Å is left on its top image, or if an atom jumps over 2.2 Å between images. In a larger cell BFGS relaxes each form and saddle to 0.01 eV/Å or for 110 steps, with a saddle kept from moving along its unstable mode, or along its band if none is found. It counts as lost there if its fastest atom's distance to one of its 4 nearest neighbours changes by over 0.3 Å. Any band still running 120 minutes into the search is stopped, and so is any relaxation at 180 minutes.", "Fixed settings of the denser bands in PET-MAD: up to 12 hops that still have no saddle, and may decide the easiest path or the barrier that was asked for, get such bands from two starts, and keep the lower. Those have 7 to 35 images between their ends, whatever number the run has set, and springs of 5 eV/Å². FIRE moves them whole for up to 250 steps, and only then do their top images climb, by BFGS. They are given up 220 minutes into the search, and in this potential the search's other two limits on time are 180 minutes longer than usual.", "Fixed settings of DFT's correction of a hop: it takes up to 10 quasi-Newton steps, which start from the potential's force constants and move no atom over 0.2 Å. They end once the next is predicted to change the energy by under 0.02 eV, or 0.06 after the last that is allowed, and that change is added. A saddle whose first forces reach 0.15 eV/Å (rms) is also tested by a step off it, if any step is left.", "The values leave out spin–orbit coupling."], "structure": {"cell": {"a": 3.889, "c": 15.902}, "sites": [["Ni", "4e", 0, 0, 0.1675], ["Sb", "2c", "1/3", "2/3", 0.25], ["Te", "4f", "1/3", "2/3", 0.5914]], "relaxed_in": "r²SCAN+rVV10", "starting_structure": "a measured one from the Crystallography Open Database"}, "values": {"barrier_in_all_three_directions_eV": 1.87, "hops_calculated_in_DFT": [{"between": "two Ni sites", "length_Å": 5.33, "direction": "along c", "saddle_above_the_lowest_form_eV": 1.51}, {"between": "two Ni sites", "length_Å": 3.89, "direction": "along a", "saddle_above_the_lowest_form_eV": 1.72}, {"between": "two Ni sites", "length_Å": 2.62, "direction": "along c", "saddle_above_the_lowest_form_eV": 1.87}, {"between": "two Ni sites", "length_Å": 4.69, "saddle_above_the_lowest_form_eV": 2.08}], "neighbours_of_the_moving_atom": {"at_the_limiting_saddle": "3 Sb at 2.37 to 2.52 Å and 2 Te at 2.69 Å", "nearest_other_atom_there": "Te at 3.66 Å", "nearest_Sb_there_had_they_not_moved": "2.06 to 2.69 Å", "nearest_Sb_when_it_is_on_its_lattice_site": "3 at 2.60 Å"}, "size_correction_in_the_barrier_eV": -0.06, "by_the_learned_potential_alone": {"barrier_in_all_three_directions_eV": 1.78, "energies_along_the_limiting_hop_without_size_correction_eV": [0.0, 0.48, 1.57, 1.84, 1.6, 0.52, 0.0], "limiting_hop_bows_by_Å": 0.4}}, "ground_state": {"method": "r²SCAN+rVV10", "program": "dft", "energy_above_hull_meV_per_atom": 0, "magnetic_order": "none"}, "notes_on_the_results": {"notes": ["For the vacancy, DFT's energy is that of a structure which the potential relaxed and DFT didn't, since DFT's forces on it were already small.", "On the potential's vacancy and saddle, r²SCAN+rVV10 found forces of 0.05 eV/Å (rms). Relaxing the saddle in r²SCAN+rVV10 moved atoms by up to 0.03 Å. That took 1 step for the saddle.", "The easiest path, which crosses the crystal in the ab plane, takes 1.72 eV, by a calculation that rests partly on structures which only the potential relaxed.", "In the supercell the potential has 1.66 eV for the saddle that limits its own easiest path, and on the same structures, with no atom moved, a second potential, PET-OMat, has 1.47 eV."]}, "run_times": {"this_property": ["The learned potential PET-MAD, relaxations and nudged elastic bands for a vacancy's hops, then single points of the smaller cell in PET-OMat (89 atoms, at least 4 paths, minima and saddles relaxed again with 269 atoms): 13 min on 16 vCPUs (AMD EPYC).", "The learned potential PET-MAD, finite-difference Hessian to precondition DFT's steps, 5 runs (89 atoms): 88 s to 2.0 min each on 4 vCPUs (AMD EPYC), summing to 8.9 min.", "r²SCAN+rVV10 single point, 9 runs (89 atoms, 48 k-points): 1.8 to 12 min each on 16 vCPUs, summing to 59 min.", "Together these used 20 vCPU-hours."]}}